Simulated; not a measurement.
{"formula": "La3Ag2Al", "space_group": "P-3m1", "property": "Bader charges", "method": {"name": "r²SCAN, with Bader's analysis of the density", "program": "our DFT code", "known_error": "In our tests on over 100 crystals, our DFT code's and VASP's mean charges of an element differed by 0.01 e in the median, and by about 0.3 e at most, in perchlorates, where our DFT code's match a calculation with all the electrons."}, "notes": ["Sites are numbered by element in the order of the structure's list, and are given only where an element's atoms differ by 0.05 e or more.", "A Bader charge is not an oxidation state: in a salt it's usually smaller, and in an alloy it also counts how the atoms share the space.", "Our own script averages the atoms' charges, and gives any maximum of the density on a bond between two like atoms of a non-metal or metalloid to those atoms.", "Electrons between the atoms, as in an electride, count as an atom's unless the density has a maximum there."], "caution": "The crystal's structure or ground state is in some doubt; see the notes after the results.", "values": {"mean_charges_e": {"La": 1.24, "Ag": -1.21, "Al": -1.3}, "charges_of_unlike_sites_e": {"La1": 1.24, "La2": 1.2, "La3": 1.27, "Ag1": -1.1, "Ag2": -1.36, "Ag3": -1.19}, "mean_basin_volumes_Å3": {"La": 25.4, "Ag": 30.0, "Al": 31.8}}, "structure": {"cell": {"a": 5.406, "c": 13.274}, "sites": [["La", "2c", 0, 0, 0.2512], ["La", "2d", "1/3", "2/3", 0.0807], ["La", "2d", "1/3", "2/3", 0.5813], ["Ag", "1a", 0, 0, 0], ["Ag", "1b", 0, 0, 0.5], ["Ag", "2d", "1/3", "2/3", 0.3268], ["Al", "2d", "1/3", "2/3", 0.8306]], "relaxed_in": "r²SCAN", "starting_structure": "a calculated one from the Alexandria database"}, "ground_state": {"method": "r²SCAN", "program": "our DFT code", "energy_above_hull_meV_per_atom": 38, "magnetic_order": "ferromagnetic", "kind_of_order_is_decided_in_this_method": false}, "notes_on_the_results": {"notes": ["The remaining notes are on the crystal's structure and ground state.", "Another structure of this formula, one from Alexandria in space group P4/mmm, lies 12 meV per atom below the crystal.", "The magnetic order is undecided, since the lowest states are too close to rank with confidence. DFT often gives a metal weak moments that the real one lacks, so this one's may not be real."]}, "run_times": {"this_property": ["Our DFT code, r²SCAN single point with Bader charges (12 atoms, 243 k-points, spin-polarised): 21 s on 16 vCPUs (AMD EPYC)."]}}